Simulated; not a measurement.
{"formula": "BaLaBi2Se6", "space_group": "P2_1/c", "property": "refractive index and optical absorption", "method": {"name": "r²SCAN+rVV10 by independent particles, moved to HSE06's gap, without excitons, local fields, phonons or spin–orbit coupling", "program": "dft", "known_error": "In our tests on 54 crystals with direct gaps over 1.2 eV, it missed the refractive index measured below the gap by 3% on average, while Abbe numbers were about a quarter too high, and absorption near the edge was often only half the measured."}, "notes": ["The onsets share the error of HSE06's gap. In our tests on 56 compounds of Tl, Pb or Bi, HSE06 without spin–orbit coupling missed the measured gap by 0.5 eV on average, and was usually too wide.", "Coordinates of k are in the reciprocal axes of the conventional cell.", "The remaining notes are on the crystal's structure and ground state.", "Without spin–orbit coupling, the gap in r²SCAN+rVV10 of a compound of Pb, Bi or Po can be far wider than the real one, as it is in PbTe and Bi₂Te₃.", "With spin–orbit coupling a gap in r²SCAN+rVV10 is usually too narrow, so it needn't be nearer the real one than the gap without."], "caution": "Some of these results are doubtful; see the notes after them.", "values": {"refractive_index_at_long_wavelengths": 3.38, "electronic_permittivity": 11.4, "refractive_index_at_589_nm": 4.42, "refractive_index_at_589_nm_by_polarisation": {"along b": 3.64, "at 22° from c": 4.47, "at 25° from a": 5.04}, "birefringence_at_long_wavelengths": 0.508, "birefringence_at_589_nm": 1.404, "abbe_number": null, "onset_of_direct_absorption_at_1_per_μm_eV": 1.48, "onset_above_band_gap_eV": 0.62, "onset_of_direct_absorption_at_10_per_μm_eV": 2.18, "direct_absorption_at_589_nm_per_μm": 6.4, "efficiency_of_an_ideal_solar_cell_0.5_μm_thick_by_direct_absorption_percent": 14.9}, "structure": {"cell": {"a": 4.339, "b": 15.377, "c": 17.187, "beta": 92.87}, "sites": [["Ba", "4e", 0.2469, 0.2144, 0.3304], ["La", "4e", 0.2126, 0.1272, 0.5926], ["Bi", "4e", 0.2339, 0.6235, 0.4702], ["Bi", "4e", 0.2621, 0.5194, 0.701], ["Se", "4e", 0.1809, 0.5396, 0.2006], ["Se", "4e", 0.2116, 0.0802, 0.9104], ["Se", "4e", 0.2602, 0.1672, 0.1318], ["Se", "4e", 0.2624, 0.7088, 0.021], ["Se", "4e", 0.2708, 0.6749, 0.7818], ["Se", "4e", 0.3233, 0.0139, 0.4438]], "relaxed_in": "r²SCAN+rVV10", "starting_structure": "a guess, made by putting other elements into another crystal's structure, and relaxing or resizing it with learned potentials"}, "ground_state": {"method": "r²SCAN+rVV10", "program": "dft", "energy_above_hull_meV_per_atom": 0, "magnetic_order": "none"}, "notes_on_the_results": {"notes": ["Every transition is moved up by 0.27 eV, which makes the least direct gap 1.44 eV, as in HSE06. The band gap in HSE06 is 0.86 eV, and without phonons nothing is absorbed between the two.", "The transition across r²SCAN+rVV10's least direct gap, at a point near k = (0.02, 0, 0.41), is weak: its Kane energy 2|p|²/m is 0.44 eV, as a mean over polarisations. Several states lie at each end, and the Kane energy is summed over those at one end. The first transition at that point whose mean Kane energy is 1 eV or more lies 0.75 eV higher.", "Some polarisation reaches 1 per μm at 1.44 eV, and at 1.66 eV all of them do, a spread of 0.22 eV. The first polarisation lies at 19° from c and the last along b, 90° apart.", "Up to 8 eV, the mean ε₂, smoothed by 0.1 eV, has a peak of 17 at 3.3 eV.", "Light of 589 nm lies above the direct gap, so the index there is the real part of a complex one, which we haven't tested and which can change fast with the wavelength. The mean index rises by 0.3759 from 656 to 486 nm, for an Abbe number of 9.1, which doesn't count, since the crystal absorbs at or near those wavelengths.", "Sunlight (AM1.5G) offers 52.2 mA/cm² above the band gap of 0.86 eV, of which a film 500 nm thick on a mirror, with no reflection at its front, absorbs 29.0 by direct transitions. With only the radiative loss of a perfect absorber with that gap, a film's efficiency would be 14.9%. With so indirect a gap a real film also absorbs with a phonon's help, as silicon does, and could be far more efficient.", "Local fields, which are strong in a molecule or a molecular ion, would lower the index most along its bonds, and can halve the birefringence. If p, d or f levels of Bi form a band edge, spin–orbit coupling mixes them, which can brighten a weak or forbidden transition, though not one that parity forbids, and can shrink the spread between polarisations. r²SCAN+rVV10 misplaces the f levels of La, so the transitions from or to them are unreliable.", "Spin–orbit coupling, which is left out, narrows the least direct gap by 0.34 eV, and may move the onsets by as much. The absorption at 589 nm could then be much stronger. A solar cell's efficiency could be far from this one.", "The remaining notes are on the crystal's structure and ground state.", "The ground state's band edges weren't searched for again with spin–orbit coupling, so its gap with that may be too wide."]}, "run_times": {"this_property": ["HSE06 single point with band energies (40 atoms, 4 k-points, bands at 8 k-points): 2.2 min on 32 vCPUs (Intel Xeon).", "r²SCAN+rVV10 single point with independent-particle optics (40 atoms, 28 k-points, 14-point k-mesh for the optics, 563 bands, k·p interpolation between the k-points): 99 s on 16 vCPUs (AMD EPYC).", "r²SCAN+rVV10 single point with independent-particle optics (40 atoms, 28 k-points, 1 k-point for the optics, 130 empty bands): 2.3 min on 16 vCPUs (Intel Xeon).", "Together these used 2.2 vCPU-hours."]}}